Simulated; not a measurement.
{"film": "Ir", "face": "Ir(111)", "precursor": "Ir(C2H4)2(acac)", "co_reactants": ["(CH3)2NNH2"], "abbreviations": {"Hacac": "acetylacetone (enol), C5H8O2", "acac": "acetylacetonate, C5H7O2"}, "about": "A calculated cycle of thermal atomic layer deposition (ALD), in growth on one face of the film itself, so it says nothing of nucleation on another material. Its values are calculated, and use a measurement only where they say so. The precursor and the process may never have been tried, and volatility wasn't calculated. * marks an adsorbed species, (g) a gas and (s) a solid. Formulas show which atoms are joined, and no multiple bonds.", "caveat": "In rev-vdW-DF2's tests of this slab with Cl, CO and an adatom, a finer k-mesh than the energies' moved an energy of adsorption by up to 0.02 eV (1.0%), a wider cell (where the site was the same) by 0.05 eV (2.3%), and more held layers by 0.06 eV (2.9%), where the percentages are of those energies' mean size.", "series": ["Thermal ALD on Ir(111) with (CH3)2NNH2, in which the metal's precursor changes", "Thermal ALD on Ir(111) from Ir(C2H4)2(acac), in which the co-reactant changes", "Thermal ALD from Ir(C2H4)2(acac) and (CH3)2NNH2, in which the film or its face changes"], "conditions": "Ir(C2H4)2(acac) at 10 Pa for 2 s, then (CH3)2NNH2 at 100 Pa for 10 s, each followed by 5 s in vacuum.", "method": {"slab": "The slab was cut from the crystal at rev-vdW-DF2's lattice (a = 3.859 Å), and is 11.1 Å thick, with its lowest 67% of atoms held.", "dft": "Plane-wave PAW DFT in our DFT code. Each adsorbed fragment and each step was calculated alone on a slab about 11 to 14 Å wide. Learned potentials proposed poses and paths, and rev-vdW-DF2 gave the structures and the adsorbates' harmonic vibrations. r²SCAN+rVV10, optB88-vdW and RPBE are single points on those. optB88-vdW is close kin to rev-vdW-DF2, so their agreement shows little. RPBE has no dispersion, and can leave a molecule unbound on those structures, which acts as a false barrier to its landing, so its kinetics means little for bulky precursors.", "network": "The steps were listed by rule: the loss of each ligand, the scissions of small fragments, chosen transfers of H and of ligands, and the ways to volatile products. A step outside that list may be faster. A metal complex or silane that any of our cycles doses is taken only in the pose in which it lands, even where a step makes it on the face. Some have a form that is lower by 0.2 to about 2 eV, so such a step can be far too slow. A larger ligand breaks down only by the one or two routes that a rough search with the learned potential PET-MAD found easiest, and takes H in one order. That choice matters: for one Ru precursor, adding other cycles' carbon fragments cut the growth 7 to 600 times, and the precursor's own deposition thousands of times.", "rates": "Harmonic transition-state theory, on the adsorbates' own modes less a saddle's lowest, with those under 50 cm⁻¹ raised to that, and ideal gases with their full entropy. There's no tunnelling, and equivalent paths count once. Diffusion and a molecule's landing in its adsorbed state are assumed to have no barrier. An atom joins or leaves a solid, with no barrier, as a bare adatom. On a flat face a lone one usually lies well above the solid, so the last ligand may leave more easily at a real step or island. A metal atom can also do so with one of the face's O, as at a kink, and in a further run with one halogen. Either can give etching, which may or may not be real. Where DFT's layers of a compound film's own elements, or of Al or Zn, gather into islands, atoms also pass straight between those and the solids, which can speed etching as well as growth, though a step's values are a lone adatom's. Other atoms first have to leave theirs.", "simulation": "Our own mean-field rate equations, with 15 sites a nm² and nothing fitted to measurements, ran from the clean face for up to 100 cycles. Residues can go on building up for thousands, so even a growth that isn't marked as still changing may later fall, or stop. By-products never return, one with a metal, Si or B but no C or H leaves no faster than its vapour pressure in that functional allows (where it isn't also a reactant, and the calculated solids and 100 Pa of O2 can make it up; RPBE's is often many powers of ten above the others', and can give false etching), and the face keeps its structure. In a cycle, residues stay on top and block the face, and a solid that their chemical potentials favour is only noted. The precursor was also run by itself, on the steps that all its cycles on this face share, and once more with its metal's carbides, nitrides, oxides and phosphides free to grow and one atomic layer of the film within reach. Any carbon of its own can also become graphite, with no barrier, in a third such run, and in no other. In those three its own O, and its N except on a nitride, are crowded as its other fragments are. No other solid has a surface of its own, so the model can miss the growth of an oxide that ends a real window. The cycles ended sooner only where they repeated exactly, or were very slow to integrate. Any others are marked as still changing if their deposit varied by over 5% plus 0.005 atoms a nm² in the last 30, unless they swing. A swing's mean can depend on the time steps. Bare foreign adatoms that are under 1e-20 a site name no solid, unless the face also holds islands of them, or bare carbon chains.", "crowding": "A fragment's binding weakens as in DFT's layers of it, or of one with the same two or more atoms other than H, and steeply beyond the densest, which a small cell can make too sharp for a large ligand. Any other, and NH3, is raised by the layer's spreading pressure times its van der Waals footprint, and if it's volatile by at most its binding. Any attraction in DFT's layers is left out, unless single atoms gather into islands. A gas with a calculated vapour pressure counts as volatile above 1e-4 Pa, a sharp switch that can itself start or stop the growth. Only this cycle's own layers lend their curves, so another cycle on this face may crowd the same fragment differently. A molecule that may lie on top of the layer takes almost no room, so one that evaporates slowly can pile up past a layer. A metal complex's saddle is raised as its reactants are, and any other by the mean of its two sides. There are no hydrogen bonds between unlike species, so NH3 and H2O are hindered too much. In 5678 of our rev-vdW-DF2 calculations of a fragment or a saddle in a layer of another, made after this rule was chosen, the mean rise was 0.52 eV, and 0.80 eV by this rule, whose mean error was 0.50 eV (77% of the rises' mean size). 40% of those layers were of O, CO, Cl or F, and 75% on pure metals. A full layer can jam, since a step's products need their whole size in it, which can give a false lack of growth. Growth can be very sensitive to those sizes: making one residue 7% smaller cut one cycle's a hundredfold, and giving fragments that differ only in H their own sizes, in place of one, moved some onsets by over 200 K, in several functionals alike. The model also assumes that H crowds only H, that bare metal atoms crowd only each other, that a co-reactant's own O, N, halogen, Si, B, Al or Zn species crowd only each other (but for O beside a halide or oxide precursor), and that all the rest crowd each other. In DFT's layers those groups do crowd each other. The assumption stands in for a real layer's defects and for reactions on top of it, so the groups' amounts can add up to more than a real face holds. One further run has a single group. Where a layer was calculated in two cells, and its lone fragment binds more strongly in the wider one than in the narrower, that gain is left out, as is any smaller repulsion."}, "checks_against_measurements": ["This model missed our pass mark against published processes (70% of each outcome right, and temperatures within 50 K, better than guessing their median and 75% in order). So did an earlier version, whose cases guided its changes. It ran at its own doses, on flat faces, and is fitted to no case, but wasn't built blind to any. Growth counted, self-limited or not, at any temperature that the paper tried, unless one foreign solid stayed favoured. The figures are rev-vdW-DF2's. Its new cases are too few for a pass. Of 6 processes that grew the metal, it grew it in 3, but all of those are just old cases with one more dose. In 6 that grew an oxide or a nitride, it grew no metal, but nothing else either. For 7 precursors, its temperatures of decomposition were a mean 219 K from the published ones (42% of the absolute temperature; +162 K with its sign), or 120 K (23%; +40 K) if their carbon can become graphite, against 85 K for guessing their median. Many of the published ones are only upper bounds, and one is disputed. On the old cases, which are no test of the changes, it grew the metal in 19 of the 24 that did (RPBE in 4, and rev-vdW-DF2 in 2 if every adsorbate crowds every other), and wrongly in 3 of the 11 that didn't. It was off by 78 K (16%; +58 K) in 18 lowest reported temperatures of growth, against 47 K for guessing, and by 267 K (50%; +255 K) in 8 of decomposition, or 126 K (24%; +37 K) with graphite, against 86 K. Temperatures outside 50 to 650 °C count as those ends, and without graphite 9 of the 15 precursors didn't decompose below 650 °C. Most of the processes that grew the metal burn the ligands of Ru, Rh or Ir, and none confirms the model's growth from a chloride, or of a silicide or an aluminide.", "Against the tabulated enthalpies of 26 whole reactions of 12 precursors (halides, carbonyls and RuO₄), for each molecule of precursor, the mean absolute error was 1.57 eV (47% of the mean size) in rev-vdW-DF2, 1.59 (47%) in r²SCAN+rVV10, 1.94 (57%) in optB88-vdW and 1.76 (52%) in RPBE. Every one was too far uphill in every method, so the methods' spread doesn't show this error. VASP repeated three of them in all but RPBE, and was a further 0.05 to 0.36 eV uphill (2% to 13% of the error). In rev-vdW-DF2, 93 differences between them of over 0.3 eV (5.1 on average) were 15% off, and 95% had the right sign. So rev-vdW-DF2 missed our pass mark (0.5 eV and 15%). For 3 that burn two precursors' ligands, the mean absolute error was 5.53 eV (8.9% of the mean size) in rev-vdW-DF2, 4.46 (7.1%) in r²SCAN+rVV10, 5.67 (9.1%) in optB88-vdW and 4.88 (7.8%) in RPBE. So rev-vdW-DF2 missed our pass mark (the same).", "Against 15 barriers of small molecules on Ru, Rh, Ir and NiAl, derived from measurements (three are those of functionals that match molecular beams, one of them RPBE), the mean absolute error was 0.41 eV (46% of the mean size) in rev-vdW-DF2, 0.50 (55%) in r²SCAN+rVV10, 0.35 (39%) in optB88-vdW and 0.16 (18%) in RPBE. On average rev-vdW-DF2 put the 7 from the gas 0.56 eV (77%) too low, the 5 splittings on the surface 0.29 eV (31%) too low and the 3 recombinations 0.28 eV (22%) too high. In rev-vdW-DF2, 29 differences between them of over 0.2 eV (0.87 on average) were 58% off, and 86% had the right sign. So rev-vdW-DF2 missed our pass mark (0.2 eV and 25%, with differences under 50% off and 85% right in sign). RPBE met it. Trends between faces are barely tested. No measured case had a halogen, a precursor or a large ligand, or was on Mo or a silicide.", "Against 9 binding energies of H, O and small molecules on Ru, Rh and Ir, derived from measurements, the mean absolute error was 0.33 eV (29% of the mean size) in rev-vdW-DF2, 0.49 (43%) in r²SCAN+rVV10, 0.33 (29%) in optB88-vdW and 0.29 (25%) in RPBE. In rev-vdW-DF2, all of them were too strong. RPBE's error is mostly that of NH₃ and two alkanes, which it binds too weakly or not at all. In rev-vdW-DF2, 7 differences between them of over 0.2 eV (0.61 on average) were 25% off, and 100% had the right sign. So rev-vdW-DF2 missed our pass mark (0.2 eV and 25%, with differences under 50% off and 85% right in sign). Trends between faces are barely tested. No measured case had a halogen, a precursor or a large ligand, or was on Mo or a compound."], "this_network": {"fragments": 85, "steps": {"with a saddle": 138, "with no saddle on their lowest proposed path": 2, "with an estimated top": 3}, "layers": 18}, "how_steps_are_given": "Each functional's list is the reaction energy and the barrier (electronic, in eV), and log10 of the rate constant per second at 200, 300 and 400 °C. All are for the bare face, and count from reactants that lie apart, so crowding changes them. A rate is the constant times each reactant's coverage, and a landing's is for one site at its dose's pressure. The bonds and the prefactor are rev-vdW-DF2's, and the prefactor goes with the electronic barrier at 300 °C. The lists of fastest steps rank only scissions, chosen transfers and desorption, and not additions or most other reverse steps, which may be faster.", "cycle": {"simulation": "rev-vdW-DF2's at 300 °C", "outcome": "self-limited growth, with solid C favoured", "its last cycle's balance for each Ir atom, to two figures, without traces but with side reactions, which an endless supply of gas can make huge": "Ir(C2H4)2(acac)(g) + 470 (CH3)2NNH2(g) → Ir(s) + 0.081 Hacac(g) + 360 CH3NCH2(g) + 1.1 C2H4(g) + 0.19 CH2NH(g) + 240 HCN(g) + 1.8 CO(g) + 590 H2(g) + 78 N2(g) + 200 NH3(g)", "route": "One closed route along that cycle's net flows, for one unit of Ir. Others run beside it, so its net reaction needn't be the balance.", "net": {"reaction": "Ir(C2H4)2(acac)(g) + 3 (CH3)2NNH2(g) → Ir(s) + 3 CH3NCH2(g) + 2 C2H4(g) + 3 HCN(g) + 2 CO(g) + 13/2 H2(g)", "electronic energy, and free energy at 200, 300 and 400 °C with each gas at 1 bar, in eV": {"rev-vdW-DF2": [8.47, -2.27, -4.08, -5.91], "r²SCAN+rVV10": [9.72, -1.02, -2.83, -4.66], "optB88-vdW": [7.95, -2.78, -4.6, -6.43], "RPBE": [6.44, -4.3, -6.12, -7.95]}, "agreement": "The functionals agree on the sign at 300 °C, where they differ by up to 3.29 eV, or 75% of its mean size.", "by_other_methods": {"about": "Enthalpy at 298 K, partly from measurement. The gases and the solid's free atoms are in each method, in Gaussians, with rev-vdW-DF2's vibrations. The atoms condense by their elements' measured enthalpies of sublimation (CRC Handbook, 2000), and a compound forms from its elements in rev-vdW-DF2. It has no spin–orbit coupling, whose lowering of a heavy atom would put deposition further downhill. No rate or simulation uses it. Against the tabulated enthalpies of 12 reductions of gaseous halides and oxides by H₂, the mean absolute error was 0.46 eV (20% of the mean size) in ωB97M-V, 0.55 (23%) in ωB97M(2) and 0.35 (15%) in CCSD(T). So ωB97M-V missed our pass mark (0.5 eV and 15%). On the 26 reactions by which the slabs' methods were checked, the mean absolute error was 0.72 eV (21% of the mean size) in ωB97M-V, 0.85 (25%) in ωB97M(2) and 0.32 (9.4%) in CCSD(T). On the 3 that burn ligands, the mean absolute error was 1.68 eV (2.7% of the mean size) in ωB97M-V, 1.68 (2.7%) in ωB97M(2) and 0.32 (2.1%) in CCSD(T) (on the 1 that gave a value). No scored case had Rh or Ir.", "enthalpy_at_25_°C_eV": {"CCSD(T)": 5.36, "ωB97M-V": 5.98, "ωB97M(2)": 6.32}}}, "doses": [{"dose": "Ir(C2H4)2(acac)", "sum": "Ir(C2H4)2(acac)(g) → Ir(s) + 2 C2H4(g) + 2 CO(g) + 2 H2(g) + 3 CH*", "steps": [{"step": "Ir(C2H4)2(acac)(g) → Ir(C2H4)2(acac)*", "rev-vdW-DF2": [-2.49, 0.0, 3.6, 3.6, 3.6], "r²SCAN+rVV10": [-3.06, 0.0, 3.6, 3.6, 3.6], "optB88-vdW": [-2.48, 0.0, 3.6, 3.6, 3.6], "RPBE": [0.33, 0.33, -7.3, -6.5, -6.0]}, {"step": "Ir(C2H4)2(acac)* → Ir(C2H4)2* + acac*", "note": "Its top is the highest of several saddles.", "rev-vdW-DF2": [-0.51, 0.44, 8.9, 9.6, 10.2], "r²SCAN+rVV10": [-0.61, 0.47, 8.6, 9.4, 10.0], "optB88-vdW": [-0.42, 0.46, 8.7, 9.5, 10.1], "RPBE": [-0.75, 0.32, 10.2, 10.7, 11.1], "bonds_at_the_saddle": "Ir–O 2.61 Å", "log10_prefactor": 13.5}, {"step": "acac* → CH3C(CH)O* + CH3CO*", "rev-vdW-DF2": [-0.71, 0.39, 9.1, 9.8, 10.3], "r²SCAN+rVV10": [-0.8, 0.41, 9.0, 9.7, 10.2], "optB88-vdW": [-0.7, 0.37, 9.3, 10.0, 10.4], "RPBE": [-0.94, 0.36, 9.5, 10.1, 10.6], "bonds_at_the_saddle": "C–C 2.10 Å", "log10_prefactor": 13.2}, {"step": "Ir(C2H4)2* → Ir(C2H4)* + C2H4*", "rev-vdW-DF2": [-0.24, 0.26, 10.0, 10.4, 10.7], "r²SCAN+rVV10": [-0.21, 0.28, 9.7, 10.2, 10.5], "optB88-vdW": [-0.24, 0.27, 9.8, 10.3, 10.6], "RPBE": [-0.31, 0.32, 9.4, 9.9, 10.2], "bonds_at_the_saddle": "Ir–C 2.86 Å", "log10_prefactor": 12.7}, {"step": "CH3C(CH)O* → CH3CO* + CH*", "rev-vdW-DF2": [-0.5, 0.61, 6.7, 7.7, 8.4], "r²SCAN+rVV10": [-0.59, 0.6, 6.7, 7.8, 8.5], "optB88-vdW": [-0.45, 0.69, 5.8, 7.0, 7.8], "RPBE": [-0.42, 0.76, 5.1, 6.4, 7.3], "bonds_at_the_saddle": "C–C 1.77 Å", "log10_prefactor": 13.1}, {"step": "Ir(C2H4)* → Ir* + C2H4*", "rev-vdW-DF2": [0.68, 1.09, 0.6, 2.5, 3.9], "r²SCAN+rVV10": [0.74, 1.11, 0.4, 2.4, 3.8], "optB88-vdW": [0.67, 1.12, 0.3, 2.3, 3.7], "RPBE": [1.04, 1.48, -3.6, -0.9, 1.0], "bonds_at_the_saddle": "Ir–C 2.36 Å", "log10_prefactor": 12.1}, {"step": "CH3CO* → CH2CO* + H*", "times": "2", "rev-vdW-DF2": [0.23, 0.95, 3.2, 4.7, 5.8], "r²SCAN+rVV10": [0.11, 0.88, 3.9, 5.4, 6.4], "optB88-vdW": [0.33, 1.08, 1.8, 3.5, 4.8], "RPBE": [0.49, 1.19, 0.6, 2.6, 4.0], "bonds_at_the_saddle": "C–H 1.48 Å", "log10_prefactor": 13.1}, {"step": "CH2CO* → CHCO* + H*", "times": "2", "rev-vdW-DF2": [-0.23, 0.38, 10.8, 11.3, 11.7], "r²SCAN+rVV10": [-0.17, 0.45, 10.1, 10.7, 11.2], "optB88-vdW": [-0.22, 0.42, 10.3, 10.9, 11.4], "RPBE": [-0.35, 0.26, 12.1, 12.4, 12.6], "bonds_at_the_saddle": "C–H 1.43 Å", "log10_prefactor": 14.7}, {"step": "CHCO* → CO* + CH*", "times": "2", "rev-vdW-DF2": [-1.31, 0.41, 9.4, 10.1, 10.6], "r²SCAN+rVV10": [-1.49, 0.37, 9.9, 10.5, 10.9], "optB88-vdW": [-1.3, 0.44, 9.2, 9.9, 10.4], "RPBE": [-1.37, 0.39, 9.6, 10.3, 10.8], "bonds_at_the_saddle": "C–C 1.66 Å", "log10_prefactor": 13.7}, {"step": "C2H4* → C2H4(g)", "times": "2", "rev-vdW-DF2": [1.39, 1.39, 2.7, 5.1, 6.8], "r²SCAN+rVV10": [1.6, 1.6, 0.4, 3.2, 5.2], "optB88-vdW": [1.35, 1.35, 3.1, 5.5, 7.1], "RPBE": [0.61, 0.61, 11.0, 12.0, 12.7], "log10_prefactor": 17.3}, {"step": "CO* → CO(g)", "times": "2", "rev-vdW-DF2": [2.18, 2.18, -6.5, -2.7, 0.0], "r²SCAN+rVV10": [2.43, 2.43, -9.2, -4.8, -1.8], "optB88-vdW": [2.13, 2.13, -6.0, -2.3, 0.4], "RPBE": [1.8, 1.8, -2.5, 0.7, 2.9], "log10_prefactor": 16.5}, {"step": "2 H* → H2*", "times": "2", "rev-vdW-DF2": [0.96, 1.01, 4.0, 6.0, 7.3], "r²SCAN+rVV10": [1.18, 1.19, 2.2, 4.4, 6.0], "optB88-vdW": [0.88, 0.95, 4.7, 6.5, 7.8], "RPBE": [0.77, 0.93, 4.9, 6.7, 7.9], "bonds_at_the_saddle": "H–H 0.76 Å", "log10_prefactor": 14.9}, {"step": "H2* → H2(g)", "times": "2", "rev-vdW-DF2": [0.05, 0.05, 11.1, 11.0, 11.0], "r²SCAN+rVV10": [0.06, 0.06, 11.0, 10.9, 10.9], "optB88-vdW": [0.06, 0.06, 11.0, 10.9, 10.9], "RPBE": [-0.02, 0.0, 11.8, 11.6, 11.5], "log10_prefactor": 11.4}, {"step": "Ir* → Ir(s)", "reaction_energy_eV": {"rev-vdW-DF2": -1.83, "r²SCAN+rVV10": -1.93, "optB88-vdW": -1.73, "RPBE": -1.72}}]}, {"dose": "(CH3)2NNH2", "sum": "3 (CH3)2NNH2(g) + 3 CH* → 3 CH3NCH2(g) + 3 HCN(g) + 9/2 H2(g)", "steps": [{"step": "(CH3)2NNH2(g) → (CH3)2NNH2*", "times": "3", "rev-vdW-DF2": [-1.85, 0.0, 5.0, 5.0, 4.9], "r²SCAN+rVV10": [-2.19, 0.0, 5.0, 5.0, 4.9], "optB88-vdW": [-1.83, 0.0, 5.0, 5.0, 4.9], "RPBE": [-0.47, 0.0, 3.8, 3.1, 2.7]}, {"step": "(CH3)2NNH2* → N(CH3)2* + NH2*", "times": "3", "rev-vdW-DF2": [-0.88, 0.2, 11.5, 11.8, 12.0], "r²SCAN+rVV10": [-0.96, 0.29, 10.6, 11.0, 11.3], "optB88-vdW": [-0.86, 0.17, 11.9, 12.1, 12.2], "RPBE": [-0.81, 0.2, 11.5, 11.8, 12.0], "bonds_at_the_saddle": "N–N 1.90 Å", "log10_prefactor": 13.5}, {"step": "N(CH3)2* → CH3NCH2* + H*", "times": "3", "rev-vdW-DF2": [-0.54, 0.39, 9.7, 10.3, 10.7], "r²SCAN+rVV10": [-0.6, 0.35, 10.1, 10.6, 10.9], "optB88-vdW": [-0.48, 0.48, 8.7, 9.5, 10.0], "RPBE": [-0.46, 0.46, 8.9, 9.6, 10.1], "bonds_at_the_saddle": "C–H 1.40 Å", "log10_prefactor": 13.6}, {"step": "CH3NCH2* → CH3NCH2(g)", "times": "3", "rev-vdW-DF2": [1.98, 1.98, -1.9, 1.6, 4.1], "r²SCAN+rVV10": [2.27, 2.27, -4.9, -0.9, 1.9], "optB88-vdW": [1.9, 1.9, -1.1, 2.3, 4.6], "RPBE": [0.85, 0.85, 10.2, 11.6, 12.6], "log10_prefactor": 19.0}, {"step": "NH2* → NH* + H*", "times": "3", "rev-vdW-DF2": [-0.21, 1.04, 3.8, 5.5, 6.6], "r²SCAN+rVV10": [-0.25, 1.05, 3.7, 5.4, 6.6], "optB88-vdW": [-0.19, 1.1, 3.2, 5.0, 6.2], "RPBE": [-0.15, 1.13, 2.9, 4.7, 6.0], "bonds_at_the_saddle": "N–H 1.36 Å", "log10_prefactor": 14.6}, {"step": "NH* → H* + N*", "times": "3", "rev-vdW-DF2": [0.21, 1.19, 2.1, 4.1, 5.5], "r²SCAN+rVV10": [0.14, 1.21, 2.0, 4.0, 5.4], "optB88-vdW": [0.23, 1.24, 1.6, 3.7, 5.1], "RPBE": [0.23, 1.2, 2.1, 4.1, 5.5], "bonds_at_the_saddle": "N–H 1.41 Å", "log10_prefactor": 14.6}, {"step": "CH* + N* → HCN*", "times": "3", "rev-vdW-DF2": [0.89, 1.75, -5.2, -1.9, 0.4], "r²SCAN+rVV10": [0.99, 1.85, -6.3, -2.8, -0.4], "optB88-vdW": [0.82, 1.75, -5.2, -2.0, 0.3], "RPBE": [0.8, 1.7, -4.7, -1.5, 0.7], "bonds_at_the_saddle": "C–N 1.71 Å", "log10_prefactor": 13.5}, {"step": "HCN* → HCN(g)", "times": "3", "rev-vdW-DF2": [1.42, 1.42, 2.4, 5.0, 6.7], "r²SCAN+rVV10": [1.67, 1.67, -0.2, 2.8, 4.9], "optB88-vdW": [1.27, 1.27, 3.9, 6.2, 7.8], "RPBE": [0.67, 0.67, 10.3, 11.5, 12.3], "log10_prefactor": 17.4}, {"step": "2 H* → H2*", "times": "9/2", "values": "as above"}, {"step": "H2* → H2(g)", "times": "9/2", "values": "as above"}]}]}, "competing_reactions": {"fastest_steps_of_each_reactant_and_ligand": {"Ir(C2H4)2(acac)*": [{"step": "Ir(C2H4)2(acac)* + H* → Ir(C2H4)2* + Hacac*", "note": "Its top isn't a converged saddle, but is held where a learned potential's was.", "rev-vdW-DF2": [-0.41, 0.37, 10.7, 11.3, 11.7], "r²SCAN+rVV10": [-0.48, 0.55, 8.8, 9.7, 10.4], "optB88-vdW": [-0.3, 0.38, 10.6, 11.2, 11.6], "RPBE": [-0.61, 0.12, 13.0, 13.1, 13.1], "log10_prefactor": 14.6}, {"step": "Ir(C2H4)2(acac)* → Ir(CH3C(O)CC(CH3)O)(C2H4)2* + H*", "rev-vdW-DF2": [-0.61, 0.67, 8.8, 9.7, 10.4], "r²SCAN+rVV10": [-0.7, 0.67, 8.8, 9.7, 10.4], "optB88-vdW": [-0.52, 0.78, 7.6, 8.8, 9.6], "RPBE": [-0.67, 0.61, 9.4, 10.3, 10.9], "bonds_at_the_saddle": "C–H 1.59 Å", "log10_prefactor": 15.6}, {"step": "Ir(C2H4)2(acac)* → Ir(C2H4)2* + acac*", "values": "as above"}, {"step": "Ir(C2H4)2(acac)* → Ir(C2H4)2(acac)(g)", "rev-vdW-DF2": [2.49, 2.49, -6.1, -1.5, 1.6], "r²SCAN+rVV10": [3.06, 3.06, -12.2, -6.6, -2.6], "optB88-vdW": [2.48, 2.48, -6.0, -1.5, 1.7], "RPBE": [-0.33, 0.0, 13.0, 13.1, 13.1], "log10_prefactor": 20.3}], "(CH3)2NNH2*": [{"step": "(CH3)2NNH2* → N(CH3)2* + NH2*", "values": "as above"}, {"step": "(CH3)2NNH2* → CH3N(CH2)NH2* + H*", "rev-vdW-DF2": [-0.43, 0.74, 7.0, 8.1, 8.9], "r²SCAN+rVV10": [-0.52, 0.77, 6.7, 7.9, 8.7], "optB88-vdW": [-0.35, 0.8, 6.3, 7.6, 8.4], "RPBE": [-0.29, 0.68, 7.5, 8.6, 9.3], "bonds_at_the_saddle": "C–H 1.52 Å", "log10_prefactor": 14.6}, {"step": "(CH3)2NNH2* → (CH3)2NNH2(g)", "rev-vdW-DF2": [1.85, 1.85, -0.4, 2.8, 5.0], "r²SCAN+rVV10": [2.19, 2.19, -4.1, -0.2, 2.4], "optB88-vdW": [1.83, 1.83, -0.2, 3.0, 5.2], "RPBE": [0.47, 0.47, 13.0, 13.1, 13.1], "log10_prefactor": 19.0}], "C2H4*": [{"step": "C2H4* → CH2CH* + H*", "rev-vdW-DF2": [-0.17, 0.28, 10.9, 11.2, 11.4], "r²SCAN+rVV10": [-0.25, 0.2, 11.7, 11.8, 12.0], "optB88-vdW": [-0.08, 0.4, 9.6, 10.1, 10.5], "RPBE": [-0.06, 0.39, 9.7, 10.2, 10.6], "bonds_at_the_saddle": "C–H 1.48 Å", "log10_prefactor": 13.6}, {"step": "C2H4* → C2H4(g)", "values": "as above"}, {"step": "C2H4* → 2 CH2*", "rev-vdW-DF2": [0.34, 1.45, -1.7, 0.9, 2.8], "r²SCAN+rVV10": [0.27, 1.45, -1.7, 0.9, 2.8], "optB88-vdW": [0.41, 1.52, -2.4, 0.4, 2.3], "RPBE": [0.42, 1.54, -2.6, 0.2, 2.1], "bonds_at_the_saddle": "C–C 2.07 Å", "log10_prefactor": 13.7}], "acac*": [{"step": "acac* → CH3C(O)CC(CH3)O* + H*", "rev-vdW-DF2": [-0.39, 0.5, 9.4, 10.2, 10.7], "r²SCAN+rVV10": [-0.48, 0.52, 9.2, 10.0, 10.5], "optB88-vdW": [-0.36, 0.51, 9.2, 10.0, 10.6], "RPBE": [-0.46, 0.32, 11.2, 11.7, 12.0], "bonds_at_the_saddle": "C–H 1.48 Å", "log10_prefactor": 14.5}, {"step": "acac* → CH3C(CH)O* + CH3CO*", "values": "as above"}]}, "the_precursor_alone": {"about": "One dose and purge of the precursor on the clean face at 400 °C, in rev-vdW-DF2's simulation.", "gases_given_off_less_taken_up_per_nm2": {"H2(g)": 7.9, "CO(g)": 3.4, "Ir(C2H4)2(acac)(g)": -1.8, "C2H4(g)": 1.7, "C2H2(g)": 1.2, "Hacac(g)": 0.11, "CH2CO(g)": 0.0063}, "left_on_each_nm2": {"C*": 3.2, "CH*": 1.2, "C2*": 0.9, "CHC*": 0.27}, "one_of_its_routes": "Ir(C2H4)2(acac)(g) → Ir(s) + 2 C2H4(g) + 2 CO(g) + 5/2 H2(g) + 2 CH* + C*", "steps": [{"step": "Ir(C2H4)2(acac)(g) → Ir(C2H4)2(acac)*", "values": "as above"}, {"step": "Ir(C2H4)2(acac)* → Ir(CH3C(O)CC(CH3)O)(C2H4)2* + H*", "values": "as above"}, {"step": "Ir(CH3C(O)CC(CH3)O)(C2H4)2* → Ir(C2H4)2* + CH3C(O)CC(CH3)O*", "note": "Its lowest proposed path had no saddle. Any further barrier is the height of a pose on that path over the lowest one.", "rev-vdW-DF2": [-0.29, 0.11, 11.4, 11.6, 11.8], "r²SCAN+rVV10": [-0.39, 0.14, 11.2, 11.4, 11.6], "optB88-vdW": [-0.26, 0.06, 11.9, 12.0, 12.1], "RPBE": [-0.54, 0.1, 11.6, 11.7, 11.9], "log10_prefactor": 12.6}, {"step": "CH3C(O)CC(CH3)O* → CH3C(C)O* + CH3CO*", "rev-vdW-DF2": [-0.19, 0.73, 5.0, 6.3, 7.1], "r²SCAN+rVV10": [-0.17, 0.74, 4.9, 6.2, 7.1], "optB88-vdW": [-0.17, 0.83, 4.0, 5.4, 6.4], "RPBE": [-0.48, 0.88, 3.5, 5.0, 6.0], "bonds_at_the_saddle": "C–C 1.90 Å", "log10_prefactor": 12.7}, {"step": "Ir(C2H4)2* → Ir(C2H4)* + C2H4*", "values": "as above"}, {"step": "CH3C(C)O* → CH3CO* + C*", "rev-vdW-DF2": [-0.16, 0.63, 5.1, 6.3, 7.0], "r²SCAN+rVV10": [-0.36, 0.52, 6.3, 7.2, 7.8], "optB88-vdW": [-0.11, 0.71, 4.3, 5.6, 6.5], "RPBE": [0.12, 0.95, 1.7, 3.4, 4.6], "bonds_at_the_saddle": "C–C 1.96 Å", "log10_prefactor": 11.8}, {"step": "Ir(C2H4)* → Ir* + C2H4*", "values": "as above"}, {"step": "CH3CO* → CH2CO* + H*", "times": "2", "values": "as above"}, {"step": "CH2CO* → CHCO* + H*", "times": "2", "values": "as above"}, {"step": "CHCO* → CO* + CH*", "times": "2", "values": "as above"}, {"step": "C2H4* → C2H4(g)", "times": "2", "values": "as above"}, {"step": "CO* → CO(g)", "times": "2", "values": "as above"}, {"step": "2 H* → H2*", "times": "5/2", "values": "as above"}, {"step": "H2* → H2(g)", "times": "5/2", "values": "as above"}, {"step": "Ir* → Ir(s)", "values": "as above"}]}, "by_thermodynamics": {"about": "Each reactant's most favourable overall reaction by itself or with the film, whatever its rate, among the calculated solids and this network's gases, by rev-vdW-DF2's free energy at 300 °C.", "Ir(C2H4)2(acac)": {"reaction": "Ir(C2H4)2(acac)(g) → Ir(s) + 17/4 C(s) + CO2(g) + 15/4 CH4(g)", "electronic energy, and free energy at 200, 300 and 400 °C with each gas at 1 bar, in eV": {"rev-vdW-DF2": [-4.35, -6.82, -7.28, -7.73], "r²SCAN+rVV10": [-4.37, -6.84, -7.31, -7.76], "optB88-vdW": [-4.28, -6.75, -7.21, -7.66], "RPBE": [-4.21, -6.68, -7.14, -7.59]}, "agreement": "The functionals agree on the sign at 300 °C, where they differ by up to 0.17 eV, or 2% of its mean size."}, "(CH3)2NNH2": {"reaction": "(CH3)2NNH2(g) → N2(g) + 2 CH4(g)", "electronic energy, and free energy at 200, 300 and 400 °C with each gas at 1 bar, in eV": {"rev-vdW-DF2": [-1.71, -3.26, -3.54, -3.81], "r²SCAN+rVV10": [-1.76, -3.32, -3.59, -3.87], "optB88-vdW": [-1.83, -3.38, -3.66, -3.94], "RPBE": [-2.3, -3.86, -4.13, -4.41]}, "agreement": "The functionals agree on the sign at 300 °C, where they differ by up to 0.59 eV, or 16% of its mean size."}}, "decomposition_in_the_gas": {"method": "Single points in Gaussian bases in our DFT code, on PBE0-D3(BJ) structures, for the single steps that a search with the learned potential OrbMol-v2 found likeliest. Saddles have transition-state theory's rates, and bonds that break without one a ceiling, from rejoining at every collision. The rates are for 10 Pa of the vapour in 100 Pa of N2, and are forward ones alone, so less is lost where the products rejoin. Surfaces, chains and routes of several steps aren't counted, and can be far faster. Against 5 measured rates of silanes' and aluminium alkyls' eliminations at high pressure, the rates were off by a mean factor of 18.1 in ωB97M-V, 19.8 in PBE0-D3(BJ) and 86.0 in r²SCAN-D4. As free-energy barriers, in ωB97M-V, 8 differences between them of over 0.2 eV (0.68 on average) were 29% off, and 100% had the right sign. So ωB97M-V missed our pass mark (tenfold, with differences under 50% off and 85% right in sign). No transition metal's rate was checked, nor the slowing at low pressure. These rates aren't in the simulation.", "Ir(C2H4)2(acac)": {"no_result": "It isn't given here."}, "(CH3)2NNH2": {"fastest_at_400_°C": "(CH3)2NNH2 → N(CH3)2 + NH2", "log10 of a ceiling on the calculated channels' forward rate per second at 200, 300 and 400 °C": {"ωB97M-V": [-9.6, -4.9, -1.7], "PBE0-D3(BJ)": [-8.5, -4.0, -1.1], "r²SCAN-D4": [-6.3, -2.5, 0.1], "ωB97M(2)": [-10.2, -5.3, -2.0], "CCSD(T)": [-9.4, -4.7, -1.6]}}}}, "simulated_growth": {"about": "Simulated every 25 °C. Growth is the metal's atoms a nm² in the last cycle, and counts from 0.15. It's unlimited, as in chemical vapour deposition, if it's over 30 or if a dose of the precursor by itself still deposits over a quarter as much after 200 to 1,900 s of it, on the shared steps, which lack any traps or routes that this cycle's add. That deposit may then still be changing, by tenfold or more. What one reactant deposits otherwise is named at about that share, and etching is a net loss of the metal. Such rates assume an endless supply of gas. Self-limited growth needn't be saturated, since the cycle may clear the residues that stop a reactant by itself. A window is where growth is self-limited, the metal's share of the deposit is within 9 at.% of the film's, the precursor doesn't go on depositing with its residues, and no foreign solid is named. One is named only if it's favoured at the end of every dose (in unlimited growth, of the precursor's), among the elements and the incomplete set of compounds, nearly all binary, that were calculated. The face also has to hold over one atom a nm² of each of its foreign elements, even if only in whole ligands, so a solid may be favoured within a window too. Of several, the one that gains most for each of its atoms is named, though another may be more stable. Wherever growth passed those tests as self-limited, up to five cycles were also run with the precursor's dose 100 times as long, and likewise with that of any co-reactant with Al or Zn. The precursor's part of a deposit is its metal, and that co-reactant's is all the rest. Unless that part was then under 4.5 atoms a nm², or under 7.5 times the usual growth, whole runs followed with the dose 10 and 100 times as long, and one that swings gives its mean. A rise from one length to the next is steep if each usual dose's length adds over 0.15 atoms a nm², and over a quarter of the usual growth. Growth doesn't count as self-limited where that part passes 45 atoms a nm² (80 for the precursor on a metal, with a co-reactant of Si or B, or with one of Al or Zn where the precursor alone deposits under 0.15) with or after a steep rise, even if it then levels off. Where the hundredfold dose gave under 45, but over 13.5 and over 22.5 times the usual growth, a dose 1,000 times as long was run too, which counts only if its own rise is steep. All those runs start from the clean face, which a longer dose can poison sooner, so a rise can be missed. The amounts are given up to 400 °C, and not for the further runs. All four functionals put every checked deposition from a halide, a carbonyl or RuO4 too far uphill, by about half of its enthalpy's mean size, so a lack of growth, or etching, may be false even where they agree.", "doubt": "The precursor's carbon has no sink in the model's main runs, so any that stays shuts the face, and limits the growth by assumption. A lack of deposition by the precursor alone, or a window's upper end, is therefore no sign that it's stable. In the other limit, if its carbon can also become graphite with no barrier, which may be too easy, the precursor alone first goes on depositing at 150 °C in rev-vdW-DF2. Only bare C atoms and chains become graphite, so any other fragments can jam the face, and delay that by over 100 K. Whether rev-vdW-DF2 has a window rests on which adsorbates are assumed to crowd each other.", "rev-vdW-DF2": {"°C": [100, 150, 200, 250, 300, 350, 400], "Ir in a cycle": [0, 0, 0.17, 2.4, 2.6, 2.8, 2.9], "Ir from the precursor alone, with no sink for its carbon": [0.024, 0, 0, 0, 0.037, 0.18, 0.4], "Ir from the precursor alone, if its residues can form solids, and its carbon graphite, with no barrier": [0.028, 0.17, 2.0, 25, 220, 1400, 6400], "atoms a nm² in a cycle with longer doses of Ir(C2H4)2(acac)": {"375 °C": {"times as long": [1, 10, 100], "Ir": [2.9, 4.9, 23]}, "400 °C": {"times as long": [1, 10, 100], "Ir": [2.9, 5.9, 34]}}, "C left in broken ligands by its first dose": [9.4, 9.5, 10, 11, 9.8, 8.1, 6.7], "at_175_°C_where_the_cycles_give_no_growth": {"left_on_each_nm2": {"N*": 7.0, "CNH2*": 4.9, "CNH*": 2.3, "NH*": 0.07}, "most_limiting_step": "CN* + H* → HCN*, in the dose and purge of (CH3)2NNH2. Its barrier on the bare face is 0.95 eV. Made ten times faster both ways, it raises the growth a few cycles later from 2e-05 to 0.084, the most of 53 tried that pile up no residue. Over the last 20 of 200 more cycles the mean growth is 0.084 with that haste, and 2e-05 without."}}, "r²SCAN+rVV10": {"°C": [100, 150, 200, 250, 300, 350, 400], "Ir in a cycle": [0, 0, 0.1, 1.2, 2.1, 2.2, 2.5], "Ir from the precursor alone, with no sink for its carbon": [0.016, 0, 0, 0, 0.021, 0.11, 0.4], "Ir from the precursor alone, if its residues can form solids, and its carbon graphite, with no barrier": [0.017, 0.031, 0.45, 4.9, 44, 300, 1600], "atoms a nm² in a cycle with longer doses of Ir(C2H4)2(acac)": {"400 °C": {"times as long": [1, 10, 100], "Ir": [2.5, 5.4, 31]}}, "C left in broken ligands by its first dose": [11, 11, 11, 9.8, 10, 9.6, 8.7], "at_200_°C_where_the_cycles_give_no_growth": {"left_on_each_nm2": {"N*": 6.8, "CNH2*": 3.9, "CNH*": 2.1, "NH*": 0.3}, "most_limiting_step": "CN* + H* → HCN*, in the dose and purge of (CH3)2NNH2. Its barrier on the bare face is 1.07 eV. Made ten times faster both ways, it raises the growth a few cycles later from 0.1 to 0.36, the most of 47 tried that pile up no residue. Over the last 20 of 200 more cycles the mean growth is 0.36 with that haste, and 0.1 without."}}, "optB88-vdW": {"outcomes": {"50 to 225 °C": "no growth of Ir, with solid C favoured", "250 to 350 °C": "self-limited growth, with solid C favoured", "375 to 650 °C": "unlimited growth, with solid C favoured"}, "°C": [100, 150, 200, 250, 300, 350, 400], "Ir in a cycle": [0, 0, 0, 0.53, 2.8, 3.7, 4.9], "Ir from the precursor alone, with no sink for its carbon": [0.018, 0, 0, 0.006, 0.094, 0.7, 2.2], "Ir from the precursor alone, if its residues can form solids, and its carbon graphite, with no barrier": [0.018, 0.24, 2.7, 32, 280, 1700, 7500], "atoms a nm² in a cycle with longer doses of Ir(C2H4)2(acac)": {"350 °C": {"times as long": [1, 10, 100], "Ir": [3.7, 7.0, 36]}}, "C left in broken ligands by its first dose": [9.1, 9.1, 13, 14, 14, 10, 5.5], "at_225_°C_where_the_cycles_give_no_growth": {"left_on_each_nm2": {"N*": 6.5, "CNH*": 5.9, "CN*": 1.0, "CNH2*": 0.2}, "most_limiting_step": "CN* + H* → HCN*, in the dose and purge of (CH3)2NNH2. Its barrier on the bare face is 1.04 eV. Made ten times faster both ways, it raises the growth a few cycles later from 0.00059 to 0.99, the most of 67 tried that pile up no residue. Over the last 20 of 200 more cycles the mean growth is 0.99 with that haste, and 0.00059 without."}}, "RPBE": {"outcomes": {"50 to 250 °C": "no growth of Ir, with solid C favoured", "275 to 650 °C": "no growth of Ir"}, "°C": [100, 150, 200, 250, 300, 350, 400], "Ir in a cycle": [0, 0, 0, 0, 0, 0, 0], "Ir from the precursor alone, with no sink for its carbon": [0, 0, 0, 0, 0, 0, 0], "Ir from the precursor alone, if its residues can form solids, and its carbon graphite, with no barrier": [0, 0, 0, 0, 0, 0, 0], "C left in broken ligands by its first dose": [0, 0, 0, 0, 0, 0, 0], "at_400_°C_where_the_cycles_give_no_growth": {"left_on_each_nm2": {"N*": 3.9, "CN*": 0.34}, "most_limiting_step": "Ir(C2H4)2(acac)* → Ir(C2H4)2* + acac*, in the dose and purge of Ir(C2H4)2(acac). Its barrier on the bare face is 0.32 eV. Made ten times faster both ways, it raises the growth a few cycles later from 3.5e-07 to 2.1e-06, the most of 67 tried that pile up no residue. Over the last 20 of 200 more cycles the mean growth is 2.1e-06 with that haste, and 3.5e-07 without."}}, "rev-vdW-DF2, if every adsorbate crowds every other": {"50 to 150 °C": "no growth of Ir, with solid C favoured", "175 °C": "no growth of Ir", "200 to 250 °C": "no growth of Ir, with solid C favoured", "275 °C": "no growth of Ir", "300 to 325 °C": "self-limited growth, with solid C favoured", "350 to 375 °C": "self-limited growth", "400 to 650 °C": "unlimited growth, with solid C favoured"}}, "one_simulated_cycle": {"about": "Cycle 3 of rev-vdW-DF2's simulation at 300 °C, on each nm². Only the largest amounts are given.", "doses": [{"dose": "Ir(C2H4)2(acac)", "gases_given_off_less_taken_up": {"H2(g)": 6.4, "HCN(g)": 4.8, "CO(g)": 4.5, "C2H4(g)": 3.0, "Ir(C2H4)2(acac)(g)": -2.6, "Hacac(g)": 0.21, "C2H2(g)": 0.0087}, "left_after_its_purge": {"CH*": 6.4, "N*": 2.4, "C*": 0.48, "CH3C(C)O*": 0.27, "CH2C*": 0.18, "CHC*": 0.16}}, {"dose": "(CH3)2NNH2", "gases_given_off_less_taken_up": {"H2(g)": 1500, "(CH3)2NNH2(g)": -1200, "CH3NCH2(g)": 920, "HCN(g)": 610, "NH3(g)": 500, "N2(g)": 200, "CH2NH(g)": 0.5}, "left_after_its_purge": {"N*": 5.9, "CN*": 1.4}}]}, "simulated_window_up_to_400_°C": {"rev-vdW-DF2": "none", "r²SCAN+rVV10": "none", "optB88-vdW": "none", "RPBE": "none", "agreement": "No functional has one.", "rev-vdW-DF2, if every adsorbate crowds every other": "350 to 375 °C", "self-limited growth, without the window's other conditions": {"rev-vdW-DF2": "200 to 400 °C", "r²SCAN+rVV10": "225 to 400 °C", "optB88-vdW": "250 to 350 °C", "RPBE": "none"}}}